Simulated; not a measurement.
{"formula": "Y2NiCoO6", "space_group": "R-3", "property": "Bader charges", "method": {"name": "r²SCAN+U (U = 2.4 eV on Ni and 2.3 eV on Co), with Bader's analysis of the density", "program": "our DFT code", "known_error": "In our tests on over 100 crystals, our DFT code's and VASP's mean charges of an element differed by 0.01 e in the median, and by about 0.3 e at most, in perchlorates, where our DFT code's match a calculation with all the electrons."}, "notes": ["A Bader charge is not an oxidation state: in a salt it's usually smaller, and in an alloy it also counts how the atoms share the space.", "Our own script averages the atoms' charges, and gives any maximum of the density on a bond between two like atoms of a non-metal or metalloid to those atoms.", "The remaining notes are on the crystal's structure and ground state.", "In our tests on oxides, the gap in r²SCAN with a U missed measured ones by 0.5 eV on average, and was about as often too wide as too narrow.", "r²SCAN+U can choose the wrong magnetic order, or give one to a crystal that really has none."], "values": {"mean_charges_e": {"Y": 2.24, "Ni": 1.35, "Co": 1.66, "O": -1.25}, "mean_basin_volumes_Å3": {"Y": 12.2, "Ni": 7.9, "Co": 6.5, "O": 11.2}}, "structure": {"cell": {"a": 5.409, "c": 12.546}, "sites": [["Y", "6c", 0, 0, 0.2544], ["Ni", "3a", 0, 0, 0], ["Co", "3b", 0, 0, 0.5], ["O", "18f", 0.0165, 0.4194, 0.2505]], "relaxed_in": "r²SCAN+U (U = 2.4 eV on Ni and 2.3 eV on Co)", "starting_structure": "a guess, made by putting other elements into another crystal's structure, and relaxing or resizing it with learned potentials"}, "ground_state": {"method": "r²SCAN+U", "program": "our DFT code", "energy_above_hull_meV_per_atom": 49, "magnetic_order": "ferromagnetic"}, "notes_on_the_results": {"notes": ["The remaining notes are on the crystal's structure and ground state.", "The crystal lies 49 meV per atom above another structure of this formula, one built by analogy with a form of Sm₂NiCoO₆, in space group P2_1/c."]}, "run_times": {"this_property": ["Our DFT code, r²SCAN+U single point with Bader charges (10 atoms, 8×8×8 k-mesh, spin-polarised): 19 s on 16 vCPUs (AMD EPYC)."]}}